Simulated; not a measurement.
{"formula": "Mn3Co", "space_group": "P4/mmm", "property": "relaxed structure and formation energy", "method": {"name": "r²SCAN", "program": "dft", "known_error": "On magnetic metals in our tests, it missed measured formation enthalpies by 0.08 eV per atom and volumes by 2% on average. Its competing phases and elements may have used any of our builds. Put on one zero, their energies agreed within 0.13 meV per atom in nine of ten, but about one magnetic run in fifty ended in another state."}, "notes": ["A learned potential took the relaxation's first steps, and DFT finished it. No distortion of lower symmetry was looked for, except any that an order of spins or orbitals brings, so the crystal may be unstable against one.", "The hull is built from a list of measured and predicted phases of these elements, in the same method. Most of those were relaxed by a learned potential and then loosely by DFT, which in a few left the potential's cell as it was.", "In our tests the cohesive energies of 22 transition metals missed by 0.4 eV per atom on average, and a compound carries its elements' errors in proportion.", "The states at the Fermi level are averaged over about 0.1 eV.", "A label such as Mn1 counts that element's sites, in the structure's order.", "The formation energy is relative to antiferromagnetic δ-Mn (lower in r²SCAN than its usual form) and ferromagnetic fcc Co (lower in r²SCAN than its usual form).", "r²SCAN puts the magnetic metals Cr, Fe and Co too low in energy beside many of their compounds, so one that has been made can seem unstable, most of all where that element is among its competing phases. In our tests, the formation energies of CoSb, Co₂P, Zr₂Co, HfCo₂, FeGe, FeSi and Cr₃Si lay about 0.1 to 0.2 eV per atom above measured ones, but those of Pt's alloys with Cr or Fe (CrPt₃, FePt, FePt₃ and Fe₃Pt) lay about as far below.", "r²SCAN can give a metal moments that are too large, or that the real one lacks, and can choose the wrong order.", "r²SCAN's large moments on Mn made several metals' volumes over 5% too large in our tests."], "caution": "Some of these results are doubtful; see the notes after them.", "structure": {"cell": {"a": 4.049, "c": 3.153}, "sites": [["Mn", "1a", 0, 0, 0], ["Mn", "2e", 0, 0.5, 0.5], ["Co", "1c", 0.5, 0.5, 0]], "relaxed_in": "r²SCAN", "before_relaxation": {"source": "a calculated one from the Alexandria database", "space_group": "Cmmm", "cell": {"a": 5.018, "b": 7.008, "c": 2.522}, "sites": [["Mn", "2a", 0, 0, 0], ["Mn", "4f", 0.25, 0.25, 0.5], ["Co", "2b", 0.5, 0, 0]]}}, "values": {"formation_energy_eV_per_atom": -0.097, "energy_above_hull_meV_per_atom": 73, "cohesive_energy_eV_per_atom": 3.7, "band_gap_eV": 0.0, "states_at_fermi_level_per_eV_per_atom": 0.67, "unenhanced_sommerfeld_coefficient_mJ_per_K2_per_mol_of_atoms": 1.58, "density_g_per_cm3": 7.19, "volume_Å3_per_atom": 12.92, "magnetic_order": "ferrimagnetic", "kind_of_order_is_decided_in_this_method": true, "net_moment_μB_per_formula_unit": 4.71, "dimensions_of_bonding": 3, "is_polar": false, "nearest_neighbours_Å": {"Mn–Co": 2.57, "Mn–Mn": 2.57}, "neighbours": {"Mn1": "8 Mn at 2.57 Å and 4 Co at 2.86 Å", "Mn2": "8 Mn (4 at 2.57 and 4 at 2.86 Å) and 4 Co at 2.57 Å", "Co": "12 Mn (8 at 2.57 and 4 at 2.86 Å)"}, "shortest_distances_of_other_pairs_Å": {"Co–Co": 3.15}, "lowest_mixture_of_other_formulas": [{"formula": "Mn2Co", "space_group": "I4/mmm", "share_of_atoms": 0.75, "formation_energy_eV_per_atom": -0.227, "structure_is_from": "our own calculations"}, {"formula": "Mn", "share_of_atoms": 0.25}], "energy_above_that_mixture_meV_per_atom": 73}, "notes_on_the_results": {"notes": ["The crystal's relaxation moved far from the starting structure.", "The crystal's relaxation began in space group Cmmm with 4 atoms in the primitive cell, and ended within 0.03 Å of the higher symmetry of space group P4/mmm.", "Another structure of this formula, one from the Materials Project in space group Cmcm, lies 9 meV per atom below the crystal. That structure has a formation energy of −0.106 eV per atom and 12.9 Å³ per atom, and is listed with 8 atoms in its primitive cell. On its own mesh of k-points, that structure's gap is zero in r²SCAN."]}, "run_times": {"relaxation_and_ground_state": ["The learned potential PET-OMat, first guess at the structure, which DFT may not use (4 atoms): 7 s on 4 vCPUs (Intel Xeon).", "r²SCAN single point (4 atoms, 224 k-points, spin-polarised): 46 s on 4 vCPUs (AMD EPYC).", "r²SCAN relaxation, 8 runs (spin-polarised): from 8 s (8 atoms, 392 k-points, 6 steps) to 40 s (8 atoms, 432 k-points, 14 steps) on 16 vCPUs, summing to 2.2 min.", "r²SCAN single point, 17 runs (spin-polarised, light settings): from 4 s (4 atoms, 600 k-points) to 14 s (8 atoms, 300 k-points) on 4 vCPUs (AMD EPYC), summing to 2.2 min.", "r²SCAN single point with band energies (4 atoms, 4,056 k-points, bands at 373 k-points, spin-polarised): 6 s on 16 vCPUs (AMD EPYC).", "Together these used 50 vCPU-minutes."]}}